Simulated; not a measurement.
{"formula": "C9H14O5", "space_group": "P2_1", "property": "electric field gradients and quadrupole couplings", "method": {"name": "r²SCAN+rVV10", "program": "dft", "known_error": "In our tests on 74 crystals, 83 quadrupole couplings of various elements lay typically 10% from the measured ones, and within 25% four times in five, though small ones can be far off."}, "notes": ["The gradients are for atoms at rest. Vzz is the tensor's principal value of largest size. A coupling is the size of eQVzz/h, for the isotope's tabulated quadrupole moment Q (Stone, IAEA, INDC(NDS)-0833, 2021). A site's number counts its element's sites in the structure's order.", "Our tests had no ²H. Where water or a CH₃, NH₃ or NH₄ group turns, a measured coupling is an average, and can be far smaller.", "The remaining notes are on the crystal's structure and ground state.", "In a crystal of molecules, the gap in r²SCAN+rVV10 was typically 35 to 45% narrower than by G₀W₀ in our tests."], "caution": "Some of these results are doubtful; see the notes after them.", "values": {"sites": {"C1": {"Vzz_1e21_V_per_m2": 3.47, "asymmetry": 0.33}, "C2": {"Vzz_1e21_V_per_m2": 5.1, "asymmetry": 0.06}, "C3": {"Vzz_1e21_V_per_m2": 0.66, "asymmetry": 0.5}, "C4": {"Vzz_1e21_V_per_m2": -3.95, "asymmetry": 0.78}, "C5": {"Vzz_1e21_V_per_m2": 3.3, "asymmetry": 0.3}, "C6": {"Vzz_1e21_V_per_m2": -3.96, "asymmetry": 0.99}, "C7": {"Vzz_1e21_V_per_m2": 0.71, "asymmetry": 0.57}, "C8": {"Vzz_1e21_V_per_m2": 3.02, "asymmetry": 0.46}, "C9": {"Vzz_1e21_V_per_m2": 1.02, "asymmetry": 0.06}, "H1": {"Vzz_1e21_V_per_m2": 2.61, "asymmetry": 0.08, "isotope": "2H", "quadrupole_coupling_size_MHz": 0.18, "highest_NQR_line_MHz": 0.139}, "H2": {"Vzz_1e21_V_per_m2": 2.69, "asymmetry": 0.06, "isotope": "2H", "quadrupole_coupling_size_MHz": 0.186, "highest_NQR_line_MHz": 0.142}, "H3": {"Vzz_1e21_V_per_m2": 2.62, "asymmetry": 0.06, "isotope": "2H", "quadrupole_coupling_size_MHz": 0.181, "highest_NQR_line_MHz": 0.139}, "H4": {"Vzz_1e21_V_per_m2": 2.72, "asymmetry": 0.03, "isotope": "2H", "quadrupole_coupling_size_MHz": 0.188, "highest_NQR_line_MHz": 0.142}, "H5": {"Vzz_1e21_V_per_m2": 2.83, "asymmetry": 0.04, "isotope": "2H", "quadrupole_coupling_size_MHz": 0.195, "highest_NQR_line_MHz": 0.148}, "H6": {"Vzz_1e21_V_per_m2": 2.64, "asymmetry": 0.06, "isotope": "2H", "quadrupole_coupling_size_MHz": 0.182, "highest_NQR_line_MHz": 0.14}, "H7": {"Vzz_1e21_V_per_m2": 2.8, "asymmetry": 0.02, "isotope": "2H", "quadrupole_coupling_size_MHz": 0.194, "highest_NQR_line_MHz": 0.146}, "H8": {"Vzz_1e21_V_per_m2": 2.84, "asymmetry": 0.03, "isotope": "2H", "quadrupole_coupling_size_MHz": 0.196, "highest_NQR_line_MHz": 0.149}, "H9": {"Vzz_1e21_V_per_m2": 2.77, "asymmetry": 0.05, "isotope": "2H", "quadrupole_coupling_size_MHz": 0.191, "highest_NQR_line_MHz": 0.146}, "H10": {"Vzz_1e21_V_per_m2": 3.44, "asymmetry": 0.17, "isotope": "2H", "quadrupole_coupling_size_MHz": 0.238, "highest_NQR_line_MHz": 0.188}, "H11": {"Vzz_1e21_V_per_m2": 2.76, "asymmetry": 0.02, "isotope": "2H", "quadrupole_coupling_size_MHz": 0.191, "highest_NQR_line_MHz": 0.144}, "H12": {"Vzz_1e21_V_per_m2": 2.83, "asymmetry": 0.03, "isotope": "2H", "quadrupole_coupling_size_MHz": 0.195, "highest_NQR_line_MHz": 0.148}, "H13": {"Vzz_1e21_V_per_m2": 2.82, "asymmetry": 0.03, "isotope": "2H", "quadrupole_coupling_size_MHz": 0.195, "highest_NQR_line_MHz": 0.148}, "H14": {"Vzz_1e21_V_per_m2": 2.78, "asymmetry": 0.03, "isotope": "2H", "quadrupole_coupling_size_MHz": 0.192, "highest_NQR_line_MHz": 0.146}, "O1": {"Vzz_1e21_V_per_m2": -18.2, "asymmetry": 0.93, "Vzz_axis": "at 89° to its shortest bond (to C)", "isotope": "17O", "quadrupole_coupling_size_MHz": 11.3, "highest_NQR_line_MHz": 3.02}, "O2": {"Vzz_1e21_V_per_m2": 13.8, "asymmetry": 0.49, "Vzz_axis": "at 36° to its shortest bond (to C)", "isotope": "17O", "quadrupole_coupling_size_MHz": 8.55, "highest_NQR_line_MHz": 2.46}, "O3": {"Vzz_1e21_V_per_m2": 16.7, "asymmetry": 0.96, "Vzz_axis": "at 49° to the line to its nearest atom, an H", "isotope": "17O", "quadrupole_coupling_size_MHz": 10.3, "highest_NQR_line_MHz": 2.75}, "O4": {"Vzz_1e21_V_per_m2": -17.9, "asymmetry": 0.97, "Vzz_axis": "at 89° to its shortest bond (to C)", "isotope": "17O", "quadrupole_coupling_size_MHz": 11.1, "highest_NQR_line_MHz": 2.95}, "O5": {"Vzz_1e21_V_per_m2": -13.7, "asymmetry": 0.14, "Vzz_axis": "at 87° to its shortest bond (to C)", "isotope": "17O", "quadrupole_coupling_size_MHz": 8.49, "highest_NQR_line_MHz": 2.54}}}, "structure": {"cell": {"a": 8.191, "b": 5.864, "c": 10.33, "beta": 110.66}, "sites": [["C", "2a", -0.0002, 0, 0.2575], ["C", "2a", 0.0989, 0.4897, 0.6442], ["C", "2a", 0.1527, 0.0904, 0.9022], ["C", "2a", 0.2372, 0.3252, 0.9179], ["C", "2a", 0.2548, 0.3274, 0.6906], ["C", "2a", 0.3327, 0.6851, 0.6251], ["C", "2a", 0.3568, 0.3704, 0.0644], ["C", "2a", 0.3732, 0.4302, 0.6204], ["C", "2a", 0.4349, 0.8791, 0.3151], ["H", "2a", 0.0108, 0.4497, 0.5397], ["H", "2a", 0.079, 0.1544, 0.2759], ["H", "2a", 0.0878, 0.8526, 0.2787], ["H", "2a", 0.072, 0.0797, 0.9665], ["H", "2a", 0.0712, 0.0506, 0.7958], ["H", "2a", 0.2202, 0.1514, 0.6576], ["H", "2a", 0.254, 0.9599, 0.9354], ["H", "2a", 0.2841, 0.3574, 0.1345], ["H", "2a", 0.3653, 0.9778, 0.3686], ["H", "2a", 0.3982, 0.3592, 0.4429], ["H", "2a", 0.413, 0.5406, 0.0725], ["H", "2a", 0.3855, 0.9242, 0.2059], ["H", "2a", 0.4122, 0.6981, 0.3254], ["H", "2a", 0.4617, 0.2447, 0.094], ["O", "2a", 0.1124, 0.5047, 0.8828], ["O", "2a", 0.1772, 0.7129, 0.638], ["O", "2a", 0.3016, 0.37, 0.4775], ["O", "2a", 0.3449, 0.346, 0.8352], ["O", "2a", 0.418, 0.8469, 0.6127]], "relaxed_in": "r²SCAN+rVV10", "starting_structure": "a measured one from the Crystallography Open Database"}, "ground_state": {"method": "r²SCAN+rVV10", "program": "dft", "energy_above_hull_meV_per_atom": 190, "magnetic_order": "none"}, "notes_on_the_results": {"notes": ["By Löwdin's projections, O1's p orbital along the axis of Vzz holds 1.88 electrons, and the two across it 1.43 each on average; O3's p orbital along the axis of Vzz holds 1.31 electrons, and the two across it 1.80 each on average; O4's p orbital along the axis of Vzz holds 1.88 electrons, and the two across it 1.43 each on average. These counts move charge from anions to cations, so they compare only between sites with like neighbours, and to about 0.03 electron. In our tests such counts followed large changes of a gradient, but not always those of about 10%.", "Where the asymmetry is near 1, Vzz's sign and axis say little.", "The remaining notes are on the crystal's structure and ground state.", "Its volume ends 6% smaller than in the measured structure from which it began. The calculation leaves out thermal and zero-point expansion."]}, "run_times": {"this_property": ["r²SCAN+rVV10 single point with electric field gradients (56 atoms, 96 k-points): 23 s on 16 vCPUs (AMD EPYC).", "r²SCAN+rVV10 single point (56 atoms, 96 k-points): 37 s on 16 vCPUs (AMD EPYC).", "Together these used 16 vCPU-minutes."]}}